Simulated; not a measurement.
{"formula": "Sr2Au6InAl", "space_group": "C2/m", "property": "optical response and colour of a metal", "method": {"name": "r²SCAN", "program": "dft", "known_error": "In our tests on 21 metals, its reflectance near 633 nm missed the measured one by 4 percentage points in the median, but by 19 to 28 in copper, TiN and AuAl₂, and in an earlier test by 38 in VN."}, "notes": ["The spectrum is that of independent particles, without local fields or spin–orbit coupling. The free electrons' damping isn't calculated, but taken as 0.1 eV. The transitions between bands are smeared by 0.1 eV, and their lifetimes, which would smooth peaks and dips, are left out.", "A reflectance is a flat surface's at normal incidence, and the colour is that of its mirror reflection in daylight. They and ε are means over polarisations. The film is free-standing and has that mean ε, and the sunlight is AM1.5G. The sphere is far smaller than the wavelength, and a value for a range is a mean over photon energy.", "r²SCAN puts the filled d bands of Au too high, so any transitions from them begin too low, in a true metal by some tenths of an eV.", "The lowest plasmon is taken as the first energy at which ε₁ rises through zero with an ε₂ under 2, or under 5 if that zero is sharp."], "structure": {"cell": {"a": 12.732, "b": 5.684, "c": 8.971, "beta": 131.93}, "sites": [["Sr", "4i", 0.2547, 0, 0.7991], ["Au", "4i", 0.2538, 0, 0.3914], ["Au", "8j", 0.0053, 0.2504, 0.2684], ["In", "2a", 0, 0, 0], ["Al", "2d", 0, 0.5, 0.5]], "relaxed_in": "r²SCAN", "starting_structure": "a calculated one from the Alexandria database"}, "values": {"unscreened_plasma_energy_of_free_electrons_eV": 4.05, "least_unscreened_plasma_energy_over_polarisations_eV": 3.09, "polarisation_of_plasmon_and_onset": "in the direction in which the crystal conducts best", "lowest_plasmon_eV": null, "interband_onset_eV": null, "reflectance_percent": {"450 nm": 64, "550 nm": 64, "633 nm": 66, "650 nm": 67}, "permittivity_at_633_nm": {"ε1": -9.7, "ε2": 14}, "interband_ε2": {"0.5 eV": 83, "0.75 eV": 41, "1 eV": 33, "1.25 eV": 32, "1.5 eV": 20, "2 eV": 13, "3 eV": 5.1, "5 eV": 4.4}, "plasmonic_quality_−ε1/ε2_at_633_nm": 0.71, "colour_CIELAB": {"L*": 84, "a*": 1, "b*": 0, "C*": 1}, "sunlight_absorbed_by_an_opaque_piece_percent": 31, "daylight_through_a_10_nm_film_percent": 32, "width_of_hyperbolic_range_eV": 0.0, "absorption_of_a_small_sphere_in_water_um2_per_um3": {"400 to 700 nm": 27, "700 to 1350 nm": 4.1}, "mean_interband_ε2_from_800_to_2500_nm": 37}, "ground_state": {"method": "r²SCAN", "program": "dft", "energy_above_hull_meV_per_atom": 91, "magnetic_order": "none"}, "notes_on_the_results": {"notes": ["The free electrons' plasma energy is 4.05 eV (4.6 at 3° from c, 4.2 along b and 3.1 nearly perpendicular to the bc plane). The plasmon is given for light polarised in the direction in which the crystal conducts best. That polarisation's ε₁ first rises through zero at 4.09 eV, but with an ε₂ of 2.9 that is too damped to count as a plasmon. With such a loss a zero counts only if its width is under a fifth of its energy, and this one's width is 1.72 eV. That polarisation has no plasmon up to 22 eV.", "For light polarised in the direction in which the crystal conducts best, the ε₂ of the transitions between bands is already over 1 at 0.3 eV, the lowest energy that is looked at, so no onset is given.", "At 633 nm, depending on the polarisation, the reflectance runs from 63 to 71%, a contrast of 8 points.", "Between 0.5 and 5 eV, a small sphere of it in water absorbs with its most prominent peak at 3.56 eV, where its cross-section for each volume is 84 μm² per μm³ and ε is −2.2 + 3.0i for the polarisation that absorbs most. The sphere's plasmon needs ε₁ near −3.5 and a small ε₂.", "From 4.08 eV to 5.71 eV, ε₁ is negative for one polarisation and positive for another, and that is the widest of several such stretches. But to count as hyperbolic it has to be larger in size than ε₂ in both, and no such range is 0.05 eV wide. Within that stretch it comes nearest at 4.36 eV, where ε is −0.97 + 4.2i along b and 0.81 + 3.4i at 3° from c."]}, "run_times": {"this_property": ["r²SCAN single point with independent-particle optics (10 atoms, 256 k-points, 128-point k-mesh for the optics, 154 bands, k·p interpolation between the k-points): 80 s on 16 vCPUs (Intel Xeon)."]}}